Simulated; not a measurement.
{"formula": "RbTaSiS5", "space_group": "P-1", "property": "band gap under pressure", "method": {"name": "r²SCAN+rVV10, from cells of slightly less and more volume with the shape and atoms relaxed, at 0 K", "program": "dft", "known_error": "In our tests of r²SCAN on nine mostly stiff crystals without moments, the gap's dE/d ln V was on average 1.0 eV from the measured one and its dE/dP 7 meV per GPa, though a soft crystal's error per GPa can be many times that."}, "notes": ["The slopes leave out spin–orbit coupling, which can change them.", "The remaining notes are on the crystal's structure and ground state.", "The gap in r²SCAN+rVV10 is typically 20 to 30% too narrow, by our tests."], "structure": {"cell": {"a": 6.935, "b": 6.942, "c": 8.915, "alpha": 69.93, "beta": 78.57, "gamma": 74.9}, "sites": [["Rb", "2i", 0.0835, 0.3656, 0.3195], ["Ta", "2i", 0.26, 0.9733, 0.9949], ["Si", "2i", 0.4809, 0.6987, 0.3806], ["S", "2i", 0.0654, 0.7626, 0.9689], ["S", "2i", 0.2021, 0.8662, 0.2991], ["S", "2i", 0.2817, 0.1404, 0.6975], ["S", "2i", 0.4286, 0.2526, 0.0033], ["S", "2i", 0.4358, 0.6138, 0.6403]], "relaxed_in": "r²SCAN+rVV10", "starting_structure": "a guess, made by putting other elements into another crystal's structure, and relaxing or resizing it with learned potentials"}, "values": {"gap_slope_with_pressure_meV_per_GPa": -135, "gap_slope_with_log_volume_eV": 2.87, "least_direct_gap_slope_with_log_volume_eV": 2.87, "hydrostatic_bulk_modulus_GPa": 21.3}, "ground_state": {"method": "r²SCAN+rVV10", "program": "dft", "energy_above_hull_meV_per_atom": 0, "band_gap_eV": 1.11, "band_gap_with_spin_orbit_eV": 1.1, "magnetic_order": "none"}, "notes_on_the_results": {"notes": ["With 2% less and more volume (steps of 0.02 in ln V), and the shape and atoms relaxed, the pressure changes by +0.46 and −0.39 GPa, which is a bulk modulus of 21.3 GPa. Each 1% of volume changes a by 0.17%, b by 0.57% and c by 0.41%, and the angles too.", "The r²SCAN+rVV10 gap changes by −58 meV when squeezed and by +56 meV when stretched, so dE/d ln V is 2.87 eV and dE/dP is −134.8 meV per GPa.", "The gap stays direct, so the least direct gap has nearly the same slope."]}, "run_times": {"this_property": ["r²SCAN+rVV10 relaxation in a fixed cell, 11 runs (16 atoms, 120 k-points): from 20 s (3 steps) to 61 s (7 steps) on 16 vCPUs (Intel Xeon), summing to 6.9 min.", "r²SCAN+rVV10 single point with band energies, 3 runs (16 atoms): from 9 s (24 k-points, bands at 76 k-points) to 13 s (32 k-points, bands at 73 k-points) on 16 vCPUs (Intel Xeon), summing to 35 s.", "Together these used 2.0 vCPU-hours."]}}